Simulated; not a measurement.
{"formula": "Fr2ZrW3O12", "space_group": "C2", "property": "point defect", "of": {"defect": "Ba on Fr's site"}, "method": {"name": "r²SCAN supercell at one k-point, searched from several starting structures in PBEsol, relaxed in VASP, given its energies by single points in our DFT code, corrected for its size, and set against HSE06's band edges", "program": "VASP 6.6.1 for the supercells' structures, with our DFT code for their energies, our DFT code for the band edges and the permittivity, and pydefect 0.10.1 for the correction", "known_error": "Twenty donors' levels were 0.15 eV from measured ones on average, but the seven deeper than 0.1 eV were 0.4 off and the worst 1.4; formation energies were 0.5 eV off for Schottky and Frenkel pairs, nearly all in halides, and a like calculation of neutral oxygen vacancies was 0.8 eV off. All those tests but the oxygen vacancies' had VASP's energies for the supercells, and not our DFT code's. The cells weren't relaxed again in our DFT code, which would usually change the energies only slightly."}, "notes": ["Charges from +1 to −1 were calculated, in a supercell of 72 atoms whose images lie 10.5 Å apart. There, at one mean-value k-point, away from Γ, VASP relaxed eleven defect structures with PBEsol, and then, with r²SCAN, the best at each charge that the defect held. A relaxation stops, often at its first step in the second functional, once it is predicted to gain under 4 meV more in the first or 8 meV in the second, and that gain is counted. One that runs out of steps may have up to 50 meV left. The size correction (after Kumagai and Oba) uses a static permittivity of 19 to 26 by axis.", "Only the nearest neighbours are listed, so longer bonds may be left out. In such a compound of W, HSE06's gap may be too wide as well as too narrow, and the levels' depths err with it. The edges' error also passes into the formation energies of charged states, and of those with a shallow or localised carrier.", "The remaining notes are on the crystal's structure and ground state.", "Nearly all the compounds of Fr from which the hull is built are copies of like elements' compounds, so a missing competing phase is likelier than usual.", "In a wide-gap oxide of Ti, V, Nb, Ta, Mo or W, the gap in r²SCAN is typically 0 to 15% below the measured edge of absorption, by our tests."], "caution": "Some of these results are doubtful; see the notes after them.", "structure": {"cell": {"a": 12.809, "b": 7.478, "c": 7.409, "beta": 124.93}, "sites": [["Fr", "4c", 0.1274, 0, 0.3775], ["Zr", "2a", 0, 0.5262, 0], ["W", "2b", 0, 0.4798, 0.5], ["W", "4c", 0.247, 0.735, 0.9796], ["O", "4c", 0.0617, 0.5257, 0.3288], ["O", "4c", 0.1214, 0.3238, 0.689], ["O", "4c", 0.1275, 0.6922, 0.6924], ["O", "4c", 0.1316, 0.3288, 0.0577], ["O", "4c", 0.1354, 0.718, 0.0659], ["O", "4c", 0.1901, 0.0125, 0.9399]], "relaxed_in": "r²SCAN", "starting_structure": "a guess, made by putting other elements into another crystal's structure, with its cell estimated from like compounds, by learned potentials and a fit to DFT's volumes"}, "values": {"host_band_gap_eV": 4.39, "stable_charges": [1], "further_charges_may_be_stable": true, "transition_levels": [], "formation_energy_with_fermi_level_at_valence_band_top_eV": {"+1": -2.54}, "formation_energy_with_fermi_level_in_mid_gap_eV": -0.35, "growth_for_these_energies": {"favours_the_defect": "most", "chemical_potentials_from_elements_at_0_K_eV": {"Ba": -4.3, "Fr": -1.81}, "in_equilibrium_with": ["elemental W", "solid ZrO₂ from the Materials Project", "solid BaWO₄ from the Materials Project", "solid FrW₃O₉ (structure by analogy)"]}}, "ground_state": {"method": "r²SCAN", "program": "our DFT code", "energy_above_hull_meV_per_atom": 0, "magnetic_order": "none"}, "notes_on_the_results": {"notes": ["Aligned by the mean electrostatic potential, HSE06's valence-band top lies 0.71 eV below r²SCAN's, and its conduction-band bottom 0.38 eV above r²SCAN's, whose gap is 3.29 eV with the supercell's settings. These values leave out spin–orbit coupling, which narrows the ground state's gap by 0.05 eV. Unless it is said below, a deep level stays put while those edges move, so its depth changes by that edge's shift.", "The formation energies and levels are from single points in our DFT code with r²SCAN, at the same k-point, on the structures that VASP relaxed: the perfect cell's and the defect's at charges of +1, 0 and −1, and also as the trapped electron distorts it. The elements' energies are our DFT code's too, as the chemical potentials are. The structures, the spins, the orbitals that decide which states count and the relaxation that follows a capture are VASP's. So are r²SCAN's own gap and band edges above, and the energy by which the perfect crystal traps a carrier, which therefore compares only roughly with the energies here.", "It isn't clear whether one of its orbitals shifts with a band edge from r²SCAN to HSE06, which leaves its acceptor level unsettled.", "At a charge of +1, it has 12 O at 2.71 to 3.90 Å, where Fr had 16 O at 3.17 to 3.81 Å (of which 4 O are now 3.99 to 4.71 Å away), and lies 1.0 Å off the site. At a charge of 0 the defect has the localised electron. 52% of its orbital is on one W, with 18% in all on two more W nearby. The first W's 6 bonds to O, of 1.79 to 2.15 Å, change by between −0.01 and +0.09 Å.", "The following capture's numbers are only for information, and aren't settled, since the energy of one of its two charges isn't. At a charge of 0 the defect can capture a hole from the valence-band top, which frees 3.76 eV. The atoms then move, by 2.4 amu^½ Å in mass-weighted distance, and give 0.76 eV to phonons, so the emission peaks at 3.00 eV. Of that relaxation, 0.32 eV is the correction for the cell's size, mostly for the ions' polarisation beyond it. The motion and its forces are only those within the cell. By the forces that set off that motion, the phonons' mean energy is 83 meV, and so the Huang–Rhys factor is 9.1. That makes the band 0.59 eV wide at half its height in the cold, and 0.62 eV at 300 K. The two states' parabolas cross 3.0 eV up, which is the classical barrier to capture without light. Any error in HSE06's gap passes into these energies.", "At a charge of −1 the extra electrons spread widely from each of the search's usual starting structures that settled in PBEsol, whose conduction band lies too low. So four distorted starting structures were relaxed again at a k-point where that band lies 0.11 eV higher. None gave a settled structure with those electrons localised in the gap. A DX centre isn't ruled out.", "These further numbers aren't settled. A state at a charge of −1 isn't counted, since this method can't put a further, loosely held electron on the same footing as the trapped first one. If it is counted, then by r²SCAN's own states, at +1, 0 and −1, without the trapped one, (+1/−1) lies 0.14 eV below the conduction-band bottom. A carrier in a wide orbital is counted from its band edge there, and moves with it from r²SCAN to HSE06. The energy of so spread an electron depends on the cell. At its one k-point, the perfect crystal's lowest empty level lies 0.06 eV above the conduction-band bottom.", "An electron traps itself beside it by 0.65 eV, and in the perfect crystal by 0.53 eV, both by VASP, so the defect hardly binds it, and the energy and levels at a charge of 0 aren't counted.", "These numbers aren't settled, and are only for information. With the Fermi level at the valence-band top, the formation energy came out at 1.22 eV at a charge of 0. A localised carrier's energy is from an orbital of the distorted cell without it, and moves with its band edge from r²SCAN to HSE06. Counted from the valence-band top, the runs put the level (+1/0) at 3.76 eV.", "O₂ is taken as no richer than at 1000 K and 1 bar, and all else is at 0 K. With the Fermi level less than 2.54 eV above the valence-band top its energy is below zero, so it would form until it had pushed the Fermi level back."]}, "run_times": {"this_property": ["Our DFT code, r²SCAN single point, 6 runs: from 34 s (18 atoms, 3×3×3 k-mesh) to 9.4 min (72 atoms, 1 k-point, spin-polarised) on 4 vCPUs (Intel Xeon), summing to 35 min.", "Our DFT code, HSE06 single point with band energies (18 atoms, 16 k-points, bands at 2 k-points): 1.7 min on 16 vCPUs (Intel Xeon).", "Our DFT code, r²SCAN single point with band energies, 2 runs (18 atoms, 4×4×4 k-mesh): 93 s (bands at 4 k-points) and 1.9 min (bands at 14 k-points) on 4 vCPUs (Intel Xeon).", "Our DFT code, r²SCAN DFPT Γ-point phonons, permittivity and Born charges with their ground state (18 atoms, 3×3×3 k-mesh, 4×4×4 k-mesh for the field's response in a reduced basis): 8.2 min on 16 vCPUs (AMD EPYC).", "pydefect, finite-size charge corrections, 19 runs: 2 to 4 s each on 4 vCPUs (AMD EPYC), summing to 50 s.", "Its runs, timed or not, include those on the perfect crystal, and any on an element, but not those behind its hull of competing phases."]}}